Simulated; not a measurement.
{"formula": "SrF2", "space_group": "P-62m", "property": "orbital make-up of the electronic states", "method": {"name": "r²SCAN, with Löwdin's projections of the states", "program": "our DFT code", "known_error": "In our tests on 61 crystals, our DFT code and VASP agreed within 0.05 eV on a centre and 1 point on a share nine times in ten, but another choice of orbitals often changes a share by 10 to 60% of itself, and typically moves a centre by 0.1 eV, or by 0.3 for an early metal's d and 0.7 for a metal's p."}, "notes": ["Our DFT code projects the states on free atoms' orbitals, made orthogonal by Löwdin's method, and our own script averages over energy, so counts and shares are approximate.", "A shell's centre is the mean energy of the middle 80% of its filled states, over all its element's atoms, and its marks are the means around their 10% and 90% points. Its count includes its share of the bonds, so a formally empty shell has one too.", "What a shell has below the lowest energy that is counted, as in the 2s bands of N, O and F, is left out, so its count can be short.", "Energies are from the valence-band top, and states are counted down to −12 eV. A shell may have gaps between its marks, so its centre is a mean and needn't be a level. Weight in a distant band can pull a mark far out, and the centre too.", "The shares of the highest filled and the lowest empty state are means over any states that are degenerate with them. Those within 0.3 eV can differ, since a flatter band nearby can outweigh that state.", "The empty d shell of Sr is projected on for the shares, and not for the counts.", "The d shell of Sr is wide enough to take in part of the neighbours' states, so its weight in the filled states can be too high.", "The remaining notes are on the crystal's structure and ground state.", "The gap of a halide in r²SCAN is typically 25 to 35% too narrow, by our tests."], "caution": "Some of these results are doubtful; see the notes after them.", "structure": {"cell": {"a": 6.384, "c": 3.709}, "sites": [["Sr", "1a", 0, 0, 0], ["Sr", "2d", "1/3", "2/3", 0.5], ["F", "3f", 0.4131, 0, 0], ["F", "3g", 0.7432, 0, 0.5]], "relaxed_in": "r²SCAN", "starting_structure": "a calculated one from the Open Quantum Materials Database"}, "values": {"filled_shells": {"F 2p": {"electrons_per_atom": 5.8, "centre_eV": -0.9, "lower_mark_eV": -1.8, "upper_mark_eV": -0.2}}, "shares_within_0.3_eV_of_the_valence_band_top_percent": {"F 2p": 98, "Sr 4d": 1, "the rest": 1}, "shares_within_0.3_eV_of_the_conduction_band_bottom_percent": {"Sr 4d": 48, "F 2p": 2, "the rest": 50}, "shares_of_the_highest_filled_state_percent": {"F 2p": 98, "the rest": 2}, "shares_of_the_lowest_empty_state_percent": {"Sr 4d": 44, "F 2p": 1, "the rest": 55}}, "ground_state": {"method": "r²SCAN", "program": "our DFT code", "energy_above_hull_meV_per_atom": 33, "magnetic_order": "none"}, "notes_on_the_results": {"notes": ["The rest of the states lies in shells that aren't named, such as most elements' outer s, or in no orbital, as between the atoms. At the conduction-band bottom it is so large that the named shells are a poor description. Most metals' empty p shells aren't projected on, so their neighbours' counts and shares take in part of that weight.", "The remaining notes are on the crystal's structure and ground state.", "The crystal lies 33 meV per atom above another structure of this formula, a measured one (COD 9009043) in space group Fm-3m."]}, "run_times": {"this_property": ["Our DFT code, r²SCAN single point with density of states, 2 runs (9 atoms, 175 k-points, 1,500-point k-mesh for the density of states): 11 to 12 s each on 16 vCPUs (AMD EPYC).", "Of these, the runs added for the analysis of the shells (methods run: r²SCAN) used 2.9 vCPU-minutes.", "Of these, the runs added for the analysis of the band edges (methods run: r²SCAN) used 3.2 vCPU-minutes.", "A calculation may also rest on runs that weren't added for it."]}}